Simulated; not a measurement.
{"formula": "RbK4I4Br", "space_group": "I4/m", "property": "Bader charges", "method": {"name": "r²SCAN+rVV10, with Bader's analysis of the density", "program": "our DFT code", "known_error": "In our tests on over 100 crystals, our DFT code's and VASP's mean charges of an element differed by 0.01 e in the median, and by about 0.3 e at most, in perchlorates, where our DFT code's match a calculation with all the electrons."}, "notes": ["A Bader charge is not an oxidation state: in a salt it's usually smaller, and in an alloy it also counts how the atoms share the space.", "Our own script averages the atoms' charges, and gives any maximum of the density on a bond between two like atoms of a non-metal or metalloid to those atoms.", "The values leave out spin–orbit coupling.", "The remaining notes are on the crystal's structure and ground state.", "The gap of a halide in r²SCAN+rVV10 is typically 25 to 35% too narrow, by our tests.", "With spin–orbit coupling a gap in r²SCAN+rVV10 is usually too narrow, so it needn't be nearer the real one than the gap without."], "values": {"mean_charges_e": {"Rb": 0.82, "K": 0.83, "I": -0.82, "Br": -0.85}, "mean_basin_volumes_Å3": {"Rb": 29.7, "K": 23.0, "I": 62.4, "Br": 51.6}}, "structure": {"cell": {"a": 11.04, "c": 6.966}, "sites": [["Rb", "2a", 0, 0, 0], ["K", "8h", 0.2118, 0.4009, 0], ["I", "8h", 0.0988, 0.6927, 0], ["Br", "2b", 0, 0, 0.5]], "relaxed_in": "r²SCAN+rVV10", "starting_structure": "a calculated one, made by putting other elements into a structure from the Materials Project or the Crystallography Open Database and relaxing it with the learned potential PET-OMat"}, "ground_state": {"method": "r²SCAN+rVV10", "program": "our DFT code", "energy_above_hull_meV_per_atom": 8, "magnetic_order": "none"}, "run_times": {"this_property": ["Our DFT code, r²SCAN+rVV10 single point with Bader charges (10 atoms, 96 k-points): 60 s on 4 vCPUs (Intel Xeon)."]}}